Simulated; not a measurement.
{"formula": "Ti2VAl", "space_group": "P4/mmm", "property": "plasma frequency and Fermi velocity", "method": {"name": "r²SCAN", "program": "The DFT code and BoltzTraP2 26.3.1", "known_error": "In our tests on 28 metals, its plasma frequencies missed the measured ones by 13% in the median and were mostly too high, most of all in the magnets Fe and FeSn, at 1.7 and 2.6 times the measured."}, "notes": ["BoltzTraP2 interpolated the bands from 161 irreducible k-points. The sums over the Fermi surface are at 300 K, without spin–orbit coupling. The plasma frequency is Drude's, unscreened. All electrons are taken to have one mean free path λ, which isn't calculated. Correlations that make electrons heavier are left out.", "These are the figures of the magnetic order that is given, and can change much with that order.", "The remaining notes are on the crystal's structure and ground state.", "A non-collinear magnetic order, of which none was calculated, may be lower.", "r²SCAN can give a metal moments that are too large, or that the real one lacks, and can choose the wrong order."], "caution": "The crystal's structure or ground state is in some doubt; see the notes after the results.", "values": {"plasma_frequency_eV": 2.75, "rms_fermi_velocity_1e5_m_per_s": 2.15, "resistivity_times_mean_free_path_1e-16_ohm_m2": 15.9, "lowest_plasma_frequency_eV": 2.28, "highest_plasma_frequency_eV": 2.96, "resistivity_times_mean_free_path_along_best_axis_1e-16_ohm_m2": 14.3, "resistivity_times_mean_free_path_along_worst_axis_1e-16_ohm_m2": 20.1}, "structure": {"cell": {"a": 3.2, "c": 6.218}, "sites": [["Ti", "2g", 0, 0, 0.2415], ["V", "1c", 0.5, 0.5, 0], ["Al", "1d", 0.5, 0.5, 0.5]], "relaxed_in": "r²SCAN", "starting_structure": "a calculated one from the Alexandria database"}, "ground_state": {"method": "r²SCAN", "program": "dft", "energy_above_hull_meV_per_atom": 31, "magnetic_order": "antiferromagnetic"}, "notes_on_the_results": {"notes": ["The plasma frequency is 2.96 eV in the ab plane and 2.28 along c, with a root mean square of 2.75. On their own k-mesh, these sums have 0.99 states per eV and atom at the Fermi level.", "The resistivity times λ is 14.3 × 10⁻¹⁶ Ω m² in the ab plane and 20.1 along c, with a harmonic mean of 15.9.", "The remaining notes are on the crystal's structure and ground state.", "Another structure of this formula, one built by analogy with a form of Ti₂NbAl, in space group Cmcm, lies 28 meV per atom below the crystal."]}, "run_times": {"this_property": ["r²SCAN single point with band energies, 3 runs (8 atoms, 1,728 k-points, spin-polarised): from 36 s (bands at 161 k-points) to 51 s (bands at 320 k-points) on 16 vCPUs (Intel Xeon), summing to 2.1 min.", "BoltzTraP2, band interpolation and Boltzmann transport, 2 runs (8 atoms, 12 bands): 6 s (65 irreducible k-points) and 6 s (161 irreducible k-points) on 4 vCPUs (AMD EPYC).", "Together these used 34 vCPU-minutes."]}}